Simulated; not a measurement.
{"material": "I4/mmm Pt₂Si(101) on P-6m2 WN(10-10)", "family": "joints between two conductors", "design": {"substrate": "WN", "film": "Pt2Si", "fit": 1}, "method": "One abrupt interface between two stoichiometric slabs in vacuum, at 0 K, with the film strained to the substrate. Indices are on the axes of each space group's standard setting. Each crystal was relaxed beforehand in r²SCAN+rVV10 in VASP. The learned potential PET-MAD ranked its faces and endings, and with D3 chose the arrangement, and but for magnetic metals and some other magnets set the film's thinning and inner displacements and each slab's far face, which DFT holds as they are. r²SCAN+rVV10 in our DFT code (PAW, 480 eV, dipole correction) relaxed up to 6 Å on each side of the interface, and the same atoms of each slab alone, for up to three pairs of endings. The values are those of the pair with the highest work of separation less the cost of its two cuts, which is the potential's less what the bare slabs gain in DFT.", "check_against_measurements": {"summary": "The works were compared with published values for 30 pairs. The 6 pairs of solid elements, whose values rest on estimated surface energies, were 0.27 J/m² off (root mean square), but the 24 of a metal on a carbide, nitride or boride, mostly measured as liquid drops and then raised by 28% (the median by which the solid metals' calculated surface energies exceed their liquids' measured surface tensions), were 1.3 J/m² too high on average, and their differences hardly beat predicting none (1.15 against 1.26 J/m²). The work functions of 41 faces, nearly all of elements, were 0.31 eV off, and 0.11 eV too low on average. Works between other compounds, and the distance, are unchecked. About a fifth of the library was added after this comparison: most of its magnets, ordered alloys and semimetals, every crystal of over 24 atoms, and those with Pr, Nd or a noble gas.", "properties": {"work of separation": {"bar": "missed, with an error in a change of 1.18 J/m², against a bar of 0.45 and 1.44 for predicting no change", "least_change_taken_as_resolved": "1.45 J/m²"}, "contact potential": {"bar": "missed, with an error in a change of 0.41 eV, against a bar of 0.30 and 0.82 for predicting no change", "least_change_taken_as_resolved": "0.45 eV"}}}, "warnings": ["Nothing tests how far the two crystals would react in time, or whether this interface could be grown. Other faces, endings or oxygen contents can give very different values."], "substrate": {"formula": "WN", "space_group": "P-6m2", "lattice_lengths_A": [2.845, 2.845, 2.888], "face": "(10-10)", "cells_in_the_ending": 1, "outer_planes_before_relaxing": "N, W at 0.8 Å, N at 2.5 Å", "on_the_relaxed_bare_face": "each element's outermost atom lies at a depth of 0.0 Å for N and 0.7 Å for W", "bare_work_function_eV": 5.06}, "film": {"formula": "Pt2Si", "space_group": "I4/mmm", "lattice_lengths_A": [3.938, 3.938, 5.954], "face": "(101)", "cells_in_the_ending": 1, "outer_planes_before_relaxing": "Pt, Si at 0.8 Å, Pt at 1.6 Å", "on_the_relaxed_bare_face": "each element's outermost atom lies at a depth of 0.0 Å for Pt and 0.6 Å for Si", "note": "The lattice lengths are the unstrained crystal's, and the bare levels the strained film's.", "bare_work_function_eV": 4.95}, "fit": "3 cells of Pt₂Si(101) on 5 of WN(10-10), with [11-1] along [1-21-3], in 41.1 Å² and 86 atoms; the film is strained by +0.1% and −2.7% in the plane and +1.6% along its normal", "values": {"work_of_separation_J_per_m2": 1.31, "shortest_distance_across_A": 2.15, "contact_potential_eV": -0.11}, "standard_errors": {}, "definitions": {"work_of_separation_J_per_m2": "The energy to part the interface into two relaxed slabs, with the film still strained.", "shortest_distance_across_A": "The shortest distance between an atom of the substrate and one of the film.", "contact_potential_eV": "The film's work function less the substrate's, on the bare faces that join."}, "search": ["the learned potential PET-MAD, with D3's dispersion, relaxed 32 placings, and has a work of separation of 1.16 J/m² for this one", "WN ends, before relaxing and in one cell of its face, in N, W at 0.8 Å, N at 2.5 Å", "Pt₂Si ends, before relaxing and in one cell of its face, in Pt, Si at 0.8 Å, Pt at 1.6 Å"], "other_endings": [], "bonding": "shortest distance across 2.15 Å (Pt–N, the film's atom first); contacts within 1.17 times their covalent radii and 0.7 Å of both atoms' shortest: Pt–N 4.9 per nm² at 2.15–2.17 Å, Pt–W 2.4 per nm² at 2.89 Å", "structure": {"cell_A": [[2.845, 2.888, 0.0], [-8.535, 5.776, 0.0], [0.0, 0.0, 38.4]], "symbols": "W N W N W N W N W N W N W N W N W N W N W N W N W N W N W N W N W N W N W N W N W N W N W N W N W N Pt Si Pt Pt Si Pt Pt Si Pt Pt Si Pt Pt Si Pt Pt Si Pt Pt Si Pt Pt Si Pt Pt Si Pt Pt Si Pt Pt Si Pt Pt Si Pt", "substrate_atoms": 50, "positions_from_the_learned_potential_A": [[-5.69, 5.77, 7.25], [-4.27, 7.22, 7.96], [-4.27, 5.77, 9.61], [-5.69, 4.33, 10.46], [-5.69, 5.78, 12.09], [-4.27, 7.22, 12.91], [-4.27, 5.77, 14.56], [-5.7, 4.34, 15.33], [-5.69, 5.76, 17.02], [-4.27, 7.2, 17.67], [-2.84, 2.89, 7.25], [-1.42, 4.33, 7.96], [-1.42, 2.89, 9.61], [-0.0, 4.33, 10.46], [-2.84, 2.89, 12.09], [-1.42, 4.33, 12.91], [-1.42, 2.89, 14.56], [0.0, 4.33, 15.35], [-2.86, 2.89, 16.99], [-1.4, 4.32, 17.73], [-2.84, 5.77, 7.25], [-4.27, 4.33, 7.96], [-1.42, 5.77, 9.61], [-2.85, 4.33, 10.46], [-2.84, 5.78, 12.09], [-4.27, 4.33, 12.91], [-4.26, 2.9, 14.56], [-2.84, 4.36, 15.34], [-2.84, 5.77, 17.03], [-4.27, 4.32, 17.65], [-5.69, 8.66, 7.25], [-7.11, 7.22, 7.96], [-7.11, 5.77, 9.61], [-5.69, 7.22, 10.46], [-8.53, 5.78, 12.09], [1.42, 1.44, 12.91], [-7.12, 5.77, 14.56], [-5.69, 7.2, 15.34], [-5.69, 8.63, 17.02], [-7.12, 7.2, 17.64], [0.0, 2.89, 7.25], [-1.42, 1.44, 7.96], [1.42, 2.89, 9.61], [-0.0, 1.45, 10.46], [0.0, 2.89, 12.09], [-1.42, 1.44, 12.91], [1.41, 2.87, 14.56], [-0.01, 1.42, 15.34], [0.01, 2.86, 16.99], [-1.43, 1.43, 17.73], [-5.03, 8.2, 31.15], [1.29, 1.76, 30.61], [-0.93, 1.14, 29.64], [1.27, 1.8, 28.05], [-0.95, 1.13, 27.21], [-5.06, 8.17, 26.38], [-0.99, 1.01, 24.73], [-5.1, 8.05, 23.9], [1.21, 1.61, 23.07], [-5.16, 8.08, 21.45], [-3.51, 6.41, 20.52], [-0.99, 0.93, 19.73], [-0.29, 3.38, 31.15], [-2.5, 2.73, 30.61], [-1.88, 4.99, 29.64], [-2.53, 2.76, 28.05], [-1.9, 4.98, 27.21], [-0.32, 3.36, 26.38], [-1.94, 4.86, 24.73], [-0.36, 3.24, 23.91], [-2.56, 2.56, 23.08], [-0.38, 3.21, 21.44], [1.19, 1.63, 20.52], [-1.96, 4.76, 19.74], [-4.09, 4.35, 31.15], [-3.45, 6.58, 30.61], [-5.67, 5.95, 29.64], [-3.47, 6.61, 28.05], [-5.69, 5.94, 27.21], [-4.11, 4.32, 26.38], [-5.73, 5.83, 24.73], [-4.15, 4.2, 23.9], [-3.53, 6.43, 23.04], [-4.13, 4.13, 21.45], [-2.59, 2.53, 20.61], [-5.73, 5.77, 20.02]], "relaxed_positions_A": [[-5.69, 5.77, 7.25], [-4.27, 7.22, 7.96], [-4.27, 5.77, 9.61], [-5.69, 4.33, 10.46], [-5.69, 5.78, 12.09], [-4.27, 7.22, 12.91], [-4.26, 5.79, 14.56], [-5.69, 4.35, 15.35], [-5.69, 5.77, 17.12], [-4.27, 7.23, 17.69], [-2.84, 2.89, 7.25], [-1.42, 4.33, 7.96], [-1.42, 2.89, 9.61], [-0.0, 4.33, 10.46], [-2.84, 2.89, 12.09], [-1.42, 4.33, 12.91], [-1.41, 2.9, 14.59], [0.01, 4.36, 15.35], [-2.84, 2.91, 16.98], [-1.39, 4.33, 17.75], [-2.84, 5.77, 7.25], [-4.27, 4.33, 7.96], [-1.42, 5.77, 9.61], [-2.85, 4.33, 10.46], [-2.84, 5.78, 12.09], [-4.27, 4.33, 12.91], [-4.24, 2.92, 14.57], [-2.82, 4.43, 15.34], [-2.84, 5.79, 17.04], [-4.25, 4.32, 17.66], [-5.69, 8.66, 7.25], [-7.11, 7.22, 7.96], [-7.11, 5.77, 9.61], [-5.69, 7.22, 10.46], [-8.53, 5.78, 12.09], [1.42, 1.44, 12.91], [-7.13, 5.76, 14.55], [-5.7, 7.19, 15.34], [-5.69, 8.64, 17.01], [-7.14, 7.22, 17.65], [0.0, 2.89, 7.25], [-1.42, 1.44, 7.96], [1.42, 2.89, 9.61], [-0.0, 1.45, 10.46], [0.0, 2.89, 12.09], [-1.42, 1.44, 12.91], [1.39, 2.87, 14.57], [-0.03, 1.35, 15.33], [0.01, 2.87, 16.96], [-1.44, 1.44, 17.75], [-5.03, 8.19, 31.22], [1.3, 1.76, 30.68], [-0.92, 1.14, 29.71], [1.27, 1.79, 28.12], [-0.94, 1.12, 27.28], [-5.05, 8.16, 26.45], [-0.98, 1.01, 24.8], [-5.09, 8.05, 23.96], [1.21, 1.62, 23.14], [-5.15, 8.06, 21.52], [-3.53, 6.41, 20.58], [-0.99, 0.92, 19.81], [-0.29, 3.38, 31.22], [-2.49, 2.72, 30.68], [-1.87, 4.99, 29.71], [-2.52, 2.75, 28.12], [-1.89, 4.97, 27.28], [-0.31, 3.35, 26.45], [-1.93, 4.86, 24.8], [-0.36, 3.23, 23.97], [-2.57, 2.55, 23.15], [-0.4, 3.21, 21.49], [1.19, 1.62, 20.6], [-1.98, 4.77, 19.78], [-4.08, 4.34, 31.22], [-3.44, 6.57, 30.68], [-5.66, 5.95, 29.71], [-3.47, 6.6, 28.12], [-5.68, 5.94, 27.28], [-4.1, 4.31, 26.45], [-5.72, 5.82, 24.8], [-4.15, 4.2, 23.96], [-3.52, 6.42, 23.11], [-4.14, 4.14, 21.5], [-2.6, 2.53, 20.64], [-5.75, 5.77, 20.01]], "largest_force_eV_per_A": 0.053}, "run_times": ["structure search with the learned potential PET-MAD and D3 (86 atoms): 130 s on 16 vCPUs (AMD EPYC).", "r²SCAN+rVV10 relaxation of a slab in our DFT code, 3 runs (36 to 86 atoms): 37 to 150 s each on 16 vCPUs (AMD EPYC, Intel Xeon).", "r²SCAN+rVV10 single point of a slab in our DFT code, 3 runs (36 to 86 atoms): 29 to 213 s each on 16 vCPUs (AMD EPYC, Intel Xeon)."]}